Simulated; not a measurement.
{"formula": "Rb2PoBr2Cl4", "space_group": "I4/m", "property": "refractive index and optical absorption", "method": {"name": "r²SCAN+rVV10 by independent particles, moved to HSE06's gap, without excitons, local fields, phonons or spin–orbit coupling", "program": "dft", "known_error": "In our tests on 54 crystals with direct gaps over 1.2 eV, it missed the refractive index measured below the gap by 3% on average, while Abbe numbers were about a quarter too high, and absorption near the edge was often only half the measured."}, "notes": ["The onsets share the error of HSE06's gap. We have no test against measurement on compounds of Po or At, and in our tests on 56 of Tl, Pb or Bi, HSE06 without spin–orbit coupling missed the measured gap by 0.5 eV on average, and was usually too wide.", "Coordinates of k are in the reciprocal axes of the conventional cell.", "The remaining notes are on the crystal's structure and ground state.", "Nearly all the compounds of Po from which the hull is built are copies of like elements' compounds, so a missing competing phase is likelier than usual.", "Without spin–orbit coupling, the gap in r²SCAN+rVV10 of a compound of Pb, Bi or Po can be far wider than the real one, as it is in PbTe and Bi₂Te₃.", "With spin–orbit coupling a gap in r²SCAN+rVV10 is usually too narrow, so it needn't be nearer the real one than the gap without."], "caution": "Some of these results are doubtful; see the notes after them.", "structure": {"cell": {"a": 7.284, "c": 10.787}, "sites": [["Rb", "4d", 0, 0.5, 0.25], ["Po", "2a", 0, 0, 0], ["Br", "4e", 0, 0, 0.2563], ["Cl", "8h", 0.2018, 0.2955, 0]], "relaxed_in": "r²SCAN+rVV10", "starting_structure": "a guess, made by putting other elements into another crystal's structure, with its cell estimated from like compounds, by learned potentials and a fit to DFT's volumes"}, "values": {"refractive_index_at_long_wavelengths": 1.98, "electronic_permittivity": 3.92, "refractive_index_at_589_nm": 2.07, "refractive_index_at_589_nm_by_polarisation": {"across c": 2.01, "along c": 2.18}, "birefringence_at_long_wavelengths": 0.125, "birefringence_at_589_nm": 0.17, "abbe_number": 14, "onset_of_direct_absorption_at_1_per_μm_eV": 4.0, "onset_above_band_gap_eV": 0.35, "onset_of_direct_absorption_at_10_per_μm_eV": 4.05, "direct_absorption_at_589_nm_per_μm": 0, "efficiency_of_an_ideal_solar_cell_0.5_μm_thick_by_direct_absorption_percent": 0.0}, "ground_state": {"method": "r²SCAN+rVV10", "program": "dft", "energy_above_hull_meV_per_atom": 0, "magnetic_order": "none"}, "notes_on_the_results": {"notes": ["Every transition is moved up by 0.49 eV, which makes the least direct gap 4.00 eV, as in HSE06. The band gap in HSE06 is 3.65 eV, and without phonons nothing is absorbed between the two.", "The transition across r²SCAN+rVV10's least direct gap, at the zone-boundary point k = (0.5, 0, 0.5), is allowed: its Kane energy 2|p|²/m is 1.99 eV, as a mean over polarisations (0.68 across c and 4.6 along c).", "Up to 11 eV, the mean ε₂, smoothed by 0.1 eV, has peaks of 5.1 at 4.4 eV, 6.2 at 4.8 eV, 5.1 at 5.9 eV and 4.4 at 9.8 eV.", "Spin–orbit coupling, which is left out, narrows the least direct gap by 1.02 eV, and may move the onsets by as much. A solar cell's efficiency could be far from this one."]}, "run_times": {"this_property": ["HSE06 single point with band energies (9 atoms, 16 k-points, bands at 2 k-points): 15 s on 16 vCPUs (Intel Xeon).", "r²SCAN+rVV10 single point with independent-particle optics, 2 runs (9 atoms, 4×4×4 k-mesh): 37 s (1 k-point for the optics, 25 empty bands) and 2.6 min (50 empty bands, k·p interpolation between the k-points) on 4 vCPUs (Intel Xeon).", "Together these used 17 vCPU-minutes."]}}